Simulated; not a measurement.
{"material": "amorphous SiO₂/largely crystalline HfO₂ with an oxide layer of 50% Ga and 50% Sr", "family": "dipole layers between amorphous silica and largely crystalline hafnia", "design": {"dopant": "Sr", "codopant": "Ga", "share": 50}, "added_cations_1e14_per_cm2": {"Ga": 3.63, "Sr": 3.63}, "method": "Learned potentials made this structure. NEP89 quenched the two films, and PET-MAD relaxed them, and then, with every mass set to 25 u, melted the middle of the stack at 5000 K, held it at 3200 K for 4.5 ps, cooled it to 1400 K in 9 ps and then to 100 K, and relaxed it. r²SCAN at 500 eV (PAW, Γ point, dipole correction) then relaxed it for up to 12 steps, towards 0.12 eV/Å. Atoms tagged 0 stayed where the potentials put them, and those tagged 2 moved as one body. The undoped stacks' and crystalline oxides' values were calculated beforehand in the DFT code, with the same PAW files. A threshold shift is the vacuum step of a blank, which is the same stack with a layer of HfO₂, less this stack's.", "check_against_measurements": "This method missed its check: for six elements, differences between mean shifts were 0.32 V off, where 0.25 was allowed and predicting no change gives 0.44. That supports a large change's direction, and not its size. The other quantities are unchecked. No measured shift was compared for Ga. Measured with Sr alone, in other stacks: the most negative of five caps of unknown dose (Kirsch et al., Applied Physics Letters, 2008), whose shifts were 0.25 to 0.6 V in size (Sivasubramani et al., VLSI Symposium 2007).", "limits": "There is no silicon channel, gate metal or fixed charge, and the layer was put at the interface by hand. The potentials have no explicit long-range electrostatics. PET-MAD's energies favour large dipoles more than r²SCAN's do, so it probably exaggerates differences between layers. The slab's free faces can set its gap. The melt's height is fixed by an assumed volume for each oxide, which the added thickness mostly repeats.", "note": "This is one small glass. Its step scatters from glass to glass by 0.6 to 1.2 V, depending on the layer, so only the mean of many is a prediction. A state's shares are as the DFT code divides it among the atoms, and another division would give other shares.", "zero_of_the_shifts": "The blank only adds HfO₂ to HfO₂, which should shift nothing, yet its vacuum step lies 0.26 ± 0.05 V from that of the stack with no layer, for an unknown cause. So the zero of these shifts is unsure by about that much, and those from the blank were mostly more negative than the measured ones.", "threshold_shift_of_all_cells_V": {"mean": -0.615, "standard_error": 0.08, "cells": 128, "mean_from_the_stack_with_no_layer": -0.35}, "r2SCAN": {"vacuum_step_hafnia_less_silica_eV": -0.396, "slab_gap_eV": 3.825, "highest_filled_state_shares": {"Si": 0.0, "O": 0.95, "Hf": 0.04, "Sr": 0.0, "Ga": 0.0}, "lowest_empty_state_shares": {"Si": 0.12, "O": 0.64, "Hf": 0.06, "Sr": 0.08, "Ga": 0.11}, "threshold_shift_V": -1.746, "largest_force_left_eV_per_angstrom": 3.363, "dopants": {"Ga": {"effective_coordination_number": 4.0, "oxygen_bond_angstrom": 1.847, "share_of_its_oxygens_on_Si": 0.44, "share_of_its_oxygens_on_Hf": 0.62}, "Sr": {"effective_coordination_number": 5.04, "oxygen_bond_angstrom": 2.518, "share_of_its_oxygens_on_Si": 0.7, "share_of_its_oxygens_on_Hf": 0.7}}, "Si_O_Si_bridges": 40, "oxygens_on_one_Si": 17, "O_O_bonds": 0}, "structure_from_the_learned_potentials": {"cell_angstrom": [10.5, 10.5, 29.0], "elements": "Si Si O O O Si O Si Si O O Si O O Si O O O O O O Si O O Si Si Si Si O O O Si O O O O Si O Si O O O O O Si O O O Si O O Si O Si O O Si O O O Si O Si O O O O O Si O Si O Hf O Hf O O O O O O O O O Hf Hf Hf Hf O O O O O O O Hf Hf Hf O O O O O Hf Hf O O O O Hf O Hf O O O Hf O Hf Hf O Hf O O Hf O O O O Hf Hf Hf O Hf O O O O O Hf O Hf O O O Sr Ga Sr Ga O Sr O O O O O O Ga Sr O O O Ga", "tags": "110100111011100001001011010000100110001000000011011111000101111100111011111111111121212121222112112221222221222212122122121212212121112121111222111111111111111111", "positions_angstrom": [[9.013, 6.334, 12.47], [5.718, 7.51, 9.665], [6.332, 1.3, 5.315], [1.664, 2.687, 14.052], [5.314, 8.679, 8.523], [4.929, 1.329, 6.169], [3.17, 2.204, 11.778], [8.591, 4.329, 10.571], [4.514, 9.91, 13.724], [9.841, 3.925, 7.042], [1.8, 4.564, 12.2], [0.142, 10.412, 16.574], [1.833, 0.628, 10.281], [1.359, 10.039, 5.562], [8.41, 9.022, 7.509], [3.289, 8.158, 5.742], [5.456, 6.79, 6.538], [8.026, 5.723, 11.261], [3.045, 9.826, 7.755], [9.927, 9.384, 7.08], [4.49, 6.483, 10.138], [8.284, 3.799, 7.504], [0.586, 2.286, 11.691], [10.17, 4.61, 10.556], [10.483, 0.13, 6.207], [9.596, 4.721, 14.961], [7.74, 1.018, 6.09], [6.879, 6.454, 7.233], [4.402, 2.863, 6.249], [0.426, 1.409, 7.077], [9.769, 0.789, 9.866], [3.821, 6.833, 6.521], [3.861, 0.31, 5.479], [3.944, 3.957, 14.187], [6.578, 0.658, 16.19], [8.003, 7.577, 6.904], [0.567, 2.962, 7.469], [3.082, 6.84, 8.0], [0.579, 1.682, 10.154], [7.867, 2.301, 7.076], [8.279, 9.181, 9.101], [9.19, 0.723, 5.336], [6.716, 6.516, 8.852], [3.444, 5.372, 5.895], [4.472, 10.071, 8.528], [1.948, 3.514, 6.894], [8.001, 1.386, 13.495], [4.309, 0.167, 10.036], [2.856, 9.693, 6.125], [9.067, 5.044, 13.437], [8.174, 3.12, 11.524], [3.362, 5.807, 9.181], [6.243, 8.082, 11.038], [7.311, 1.859, 12.104], [8.104, 3.951, 9.096], [0.556, 2.949, 9.087], [3.469, 4.04, 6.844], [6.499, 3.411, 14.923], [7.447, 10.14, 6.871], [8.689, 5.64, 15.932], [1.897, 2.97, 12.5], [3.505, 10.2, 12.433], [0.896, 5.435, 11.17], [0.062, 6.643, 11.942], [3.98, 4.497, 8.35], [5.157, 0.792, 7.703], [1.961, 5.755, 9.995], [7.328, 0.744, 10.855], [3.245, 0.676, 11.139], [7.414, 4.981, 6.808], [8.569, 10.29, 10.312], [8.913, 9.485, 11.671], [7.84, 3.346, 19.138], [7.703, 5.337, 18.697], [7.399, 7.206, 19.25], [4.483, 9.514, 17.156], [4.076, 8.673, 14.65], [5.575, 7.67, 20.015], [2.16, 10.254, 19.29], [8.0, 1.44, 18.69], [3.033, 6.159, 15.748], [9.859, 3.276, 19.699], [2.384, 9.462, 23.676], [7.741, 8.996, 18.418], [2.382, 2.777, 22.151], [2.352, 4.292, 15.44], [5.881, 8.026, 22.156], [6.747, 5.166, 16.638], [4.132, 6.623, 21.67], [5.916, 3.082, 19.936], [9.383, 9.458, 23.681], [7.632, 9.145, 21.863], [2.381, 1.401, 23.623], [9.887, 10.315, 19.847], [4.013, 1.885, 17.574], [4.134, 0.112, 23.248], [4.52, 7.413, 16.229], [1.113, 4.625, 19.067], [2.382, 6.652, 23.626], [0.632, 9.145, 21.86], [0.635, 6.624, 21.669], [5.034, 4.569, 17.601], [0.632, 3.895, 21.858], [5.882, 2.778, 22.151], [7.633, 0.111, 23.249], [2.38, 4.21, 23.677], [7.63, 6.625, 21.67], [3.039, 5.01, 19.587], [4.131, 1.374, 21.667], [7.633, 5.361, 23.249], [0.635, 1.373, 21.665], [9.382, 2.777, 22.15], [9.266, 7.759, 20.09], [5.884, 4.206, 23.68], [5.82, 6.279, 15.144], [4.132, 5.361, 23.251], [7.634, 1.373, 21.666], [7.892, 2.028, 15.62], [0.633, 5.361, 23.248], [9.383, 6.648, 23.623], [0.808, 1.214, 19.429], [4.133, 3.896, 21.862], [0.689, 6.493, 18.584], [9.382, 8.027, 22.155], [0.576, 1.184, 17.467], [4.135, 9.148, 21.859], [9.382, 1.397, 23.619], [6.094, 9.694, 13.38], [2.383, 8.028, 22.153], [4.187, 3.331, 18.868], [0.633, 0.112, 23.247], [0.055, 9.038, 17.523], [4.048, 9.388, 19.137], [1.799, 3.981, 17.356], [5.882, 9.455, 23.685], [2.497, 7.975, 20.116], [9.383, 4.208, 23.678], [3.76, 7.474, 18.119], [7.686, 10.436, 19.754], [6.401, 7.1, 17.371], [0.525, 8.45, 19.397], [5.883, 1.396, 23.618], [7.633, 3.896, 21.861], [5.88, 6.647, 23.626], [10.411, 0.829, 13.695], [7.287, 8.837, 12.309], [7.538, 8.952, 16.028], [4.816, 0.688, 16.534], [8.153, 7.467, 13.234], [5.916, 5.241, 13.067], [2.195, 2.717, 19.893], [9.193, 0.308, 15.875], [5.656, 10.362, 19.733], [0.642, 5.253, 14.997], [4.403, 0.852, 14.618], [9.561, 3.127, 15.145], [5.061, 2.538, 14.063], [1.027, 7.442, 15.995], [1.021, 9.897, 15.329], [5.818, 2.429, 12.376], [7.672, 3.35, 17.164], [3.843, 6.61, 19.75]]}, "structure_after_r2SCAN": {"cell_angstrom": [10.5, 10.5, 29.0], "elements": "Si Si O O O Si O Si Si O O Si O O Si O O O O O O Si O O Si Si Si Si O O O Si O O O O Si O Si O O O O O Si O O O Si O O Si O Si O O Si O O O Si O Si O O O O O Si O Si O Hf O Hf O O O O O O O O O Hf Hf Hf Hf O O O O O O O Hf Hf Hf O O O O O Hf Hf O O O O Hf O Hf O O O Hf O Hf Hf O Hf O O Hf O O O O Hf Hf Hf O Hf O O O O O Hf O Hf O O O Sr Ga Sr Ga O Sr O O O O O O Ga Sr O O O Ga", "tags": "110100111011100001001011010000100110001000000011011111000101111100111011111111111121212121222112112221222221222212122122121212212121112121111222111111111111111111", "positions_angstrom": [[8.987, 6.191, 12.469], [5.706, 7.5, 9.647], [6.332, 1.3, 5.315], [1.313, 2.444, 14.117], [5.314, 8.679, 8.523], [4.929, 1.329, 6.169], [3.138, 1.814, 11.91], [8.548, 4.283, 10.593], [4.241, 9.411, 13.51], [9.841, 3.925, 7.042], [1.886, 4.447, 12.218], [0.003, 9.766, 16.078], [1.761, 0.528, 10.145], [1.359, 10.039, 5.562], [8.41, 9.022, 7.509], [3.289, 8.158, 5.742], [5.456, 6.79, 6.538], [8.038, 5.739, 11.192], [3.045, 9.826, 7.755], [9.927, 9.384, 7.08], [4.475, 6.469, 10.127], [8.284, 3.799, 7.504], [0.756, 2.301, 11.688], [10.139, 4.502, 10.648], [10.483, 0.13, 6.207], [9.329, 4.32, 14.854], [7.74, 1.018, 6.09], [6.879, 6.454, 7.233], [4.402, 2.863, 6.249], [0.426, 1.409, 7.077], [9.724, 0.855, 9.957], [3.821, 6.833, 6.521], [3.861, 0.31, 5.479], [3.407, 3.366, 13.644], [6.4, -0.037, 15.87], [8.003, 7.577, 6.904], [0.567, 2.962, 7.469], [3.082, 6.84, 8.0], [0.594, 1.697, 10.187], [7.867, 2.301, 7.076], [8.279, 9.181, 9.101], [9.19, 0.723, 5.336], [6.716, 6.516, 8.852], [3.444, 5.372, 5.895], [4.472, 10.071, 8.528], [1.948, 3.514, 6.894], [7.705, 1.084, 13.232], [4.282, 0.137, 10.014], [2.856, 9.693, 6.125], [8.967, 4.845, 13.318], [7.932, 3.12, 11.498], [3.337, 5.797, 9.182], [6.281, 8.064, 10.979], [7.108, 1.75, 11.895], [8.104, 3.951, 9.096], [0.556, 2.949, 9.087], [3.469, 4.04, 6.844], [6.068, 2.847, 14.778], [7.447, 10.14, 6.871], [8.278, 5.096, 15.774], [2.11, 2.866, 12.726], [3.308, 9.72, 12.177], [0.92, 5.264, 11.221], [0.128, 6.483, 12.083], [3.98, 4.497, 8.35], [5.157, 0.792, 7.703], [1.947, 5.66, 10.015], [7.225, 0.749, 10.589], [3.107, 0.419, 11.078], [7.414, 4.981, 6.808], [8.522, 10.304, 10.28], [8.803, 9.51, 11.652], [7.584, 2.629, 18.865], [7.328, 4.591, 18.425], [7.219, 6.496, 18.896], [4.299, 8.844, 16.807], [3.625, 8.133, 14.272], [5.402, 6.971, 19.662], [2.034, 9.47, 18.862], [7.834, 0.747, 18.296], [2.779, 5.743, 15.392], [9.589, 2.534, 19.44], [2.204, 8.665, 23.279], [7.62, 8.278, 18.031], [2.202, 1.981, 21.754], [2.031, 3.907, 15.459], [5.702, 7.23, 21.759], [6.373, 4.479, 16.359], [3.952, 5.826, 21.273], [5.68, 2.336, 19.58], [9.204, 8.661, 23.284], [7.452, 8.348, 21.466], [2.202, 0.605, 23.226], [9.762, 9.5, 19.337], [3.804, 1.164, 17.341], [3.954, -0.684, 22.851], [4.327, 6.868, 15.937], [0.798, 3.864, 19.001], [2.203, 5.855, 23.229], [0.453, 8.348, 21.463], [0.456, 5.827, 21.272], [4.584, 3.925, 17.264], [0.452, 3.098, 21.461], [5.703, 1.982, 21.754], [7.454, -0.686, 22.852], [2.2, 3.413, 23.28], [7.451, 5.828, 21.273], [2.772, 4.261, 19.398], [3.952, 0.577, 21.27], [7.453, 4.565, 22.852], [0.455, 0.576, 21.268], [9.203, 1.981, 21.753], [9.1, 7.028, 19.678], [5.704, 3.41, 23.283], [5.512, 5.672, 14.803], [3.952, 4.565, 22.854], [7.454, 0.577, 21.269], [7.623, 1.43, 15.395], [0.454, 4.564, 22.851], [9.203, 5.852, 23.226], [0.698, 0.381, 19.039], [3.953, 3.099, 21.466], [0.365, 5.631, 18.401], [9.203, 7.231, 21.758], [0.43, 0.433, 17.105], [3.956, 8.351, 21.462], [9.203, 0.601, 23.222], [5.841, 9.156, 13.347], [2.204, 7.231, 21.756], [3.909, 2.614, 18.612], [0.454, -0.684, 22.85], [0.038, 8.249, 16.774], [3.921, 8.625, 18.824], [1.55, 3.277, 17.238], [5.702, 8.659, 23.288], [2.254, 7.203, 19.714], [9.204, 3.411, 23.281], [3.636, 6.75, 17.815], [7.553, 9.724, 19.352], [6.161, 6.44, 17.046], [0.327, 7.635, 18.779], [5.704, 0.599, 23.221], [7.454, 3.099, 21.464], [5.7, 5.85, 23.229], [10.189, 0.819, 13.445], [7.268, 8.723, 12.323], [7.583, 8.189, 15.722], [4.67, 0.047, 16.285], [8.3, 7.427, 13.231], [5.552, 4.737, 12.73], [2.011, 1.934, 19.569], [9.016, -0.25, 15.497], [5.54, 9.616, 19.327], [0.351, 4.874, 15.036], [4.126, 0.346, 14.388], [9.213, 2.712, 14.874], [4.72, 2.046, 13.8], [1.253, 7.324, 14.315], [0.87, 9.639, 14.734], [5.603, 2.243, 12.144], [7.335, 2.703, 16.897], [3.589, 5.845, 19.39]]}, "run_times": ["melt and quench of 2 cells with the learned potential PET-MAD, 64 runs (162 atoms): 2,303 to 5,479 s each on 4 vCPUs (AMD EPYC, Intel Xeon).", "r²SCAN relaxation, 128 runs (162 atoms): 106 to 926 s each on 16 vCPUs (AMD EPYC, Intel Xeon).", "HSE06 single point, 4 runs (162 atoms): 407 to 569 s each on 16 vCPUs (AMD EPYC)."]}